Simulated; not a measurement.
{"property": "migration barrier, by several methods", "host": "Ga2O3", "host_structure": "β-phase", "defect": "interstitial C", "charge": 4, "unpaired_electrons": 0, "definition": "The highest point of the lowest path that was found on which the guest can travel without end in at least one direction, counted from the defect's lowest form (a form is a relaxed local minimum), at a fixed charge and spin. As for diffusion in equilibrium, the path needn't pass through that form, though a guest that starts there has to get out of it first. The guest may take a host atom's site while that atom stays beside it (within 3.3 Å for the lowest form, unless the path has a lower one, and about 4.5 Å on the way, or 0.3 Å more in the larger cell). It leaves out the energy to form the defect, and any trapping at others. That path is r²SCAN's, for travel along [0 1 0]. A rough first look in r²SCAN tried the charges +4, +2, 0 and −2. This one was taken as the lowest of those over part of the gap. It needn't be the stable one at a given Fermi level.", "in_every_method": "The structures are r²SCAN's, in fixed supercells on the host's r²SCAN lattice, and the other methods' values are at those. A method shares the doubts of those that it builds on. There is no zero-point, thermal or spin–orbit term, and the two functionals have no added dispersion term. The values are for supercells with no spin polarisation, and a state with opposite moments on two parts of the defect can be lower. A charged cell has a uniform background, and no correction, which would nearly cancel in a barrier.", "check_against_measurements": "The only measured barriers of interstitials in oxides were of H, Li and He in TiO₂, SnO₂ and In₂O₃. The methods agreed far better with each other than with those. The search can miss a lower form or path, which no later method would mend, and a measured barrier can include trapping or be along a harder direction.", "methods": [{"method": "r²SCAN", "program": "dft", "how": "Plane-wave PAW DFT, on the host's r²SCAN lattice, with the supercell fixed and all atoms free. Forms were relaxed from many starts and joined by climbing-image elastic bands, in r²SCAN at 420 eV, in 90 sites with one mean-value k-point. The search then went on from its low forms and hops in 240 sites with one mean-value k-point. In all it took 205 relaxations and 166 bands in r²SCAN. r²SCAN's barrier is from single points on the deciding structures, at 520 eV with 2×2×2 k-points. Those runs were made earlier, and aren't among the times below.", "known_error": "It missed 5 measured barriers in oxides by 0.42 eV on average (at worst 1.16 too low).", "barrier_eV": 1.43}, {"method": "HSE06", "program": "dft", "how": "r²SCAN's value, plus the change from r²SCAN to HSE06 in self-consistent single points, in 90 sites at 520 eV with one mean-value k-point.", "known_error": "It missed 5 measured barriers in oxides by 0.44 eV on average (at worst 1.17 too low).", "barrier_eV": 1.45}, {"method": "RPA+ on r²SCAN's orbitals", "program": "dft", "how": "r²SCAN's value, plus the change from r²SCAN to exact exchange with random-phase correlation and a local short-range correction, evaluated once on r²SCAN's orbitals. That is for the whole cell of 90 sites at 500 eV, without the cores' correlation, at the one k-point (½, ½, 0).", "known_error": "It missed 5 measured barriers in oxides by 0.47 eV on average (at worst 1.16 too low). Another k-point moved its change by up to 0.24 eV in a test with a small gap, and by 0.03 or less in four others.", "barrier_eV": 1.44, "each_run_with_its_scf": ["20.7 minutes on 32 vCPUs, with 24 GiB", "21.3 minutes on 32 vCPUs, with 24 GiB"]}, {"method": "RPA+ on HSE06's orbitals", "program": "dft", "how": "HSE06's value, plus the change from HSE06 to exact exchange with random-phase correlation and a local short-range correction, evaluated once on HSE06's orbitals. That is for the whole cell of 90 sites at 500 eV, without the cores' correlation, at the one k-point (½, ½, 0).", "known_error": "It missed 5 measured barriers in oxides by 0.47 eV on average (at worst 1.16 too low). Other k-points moved its change by up to 0.05 eV in five hops in Si and Ge.", "barrier_eV": 1.45, "each_run_with_its_scf": ["29.3 minutes on 32 vCPUs, with 34 GiB", "26.2 minutes on 32 vCPUs, with 34 GiB"]}, {"method": "CCSD(T) embedded in RPA+", "program": "dft", "how": "The value in RPA+ on HSE06's orbitals, plus the change when coupled cluster with singles, doubles and perturbative triples replaces it for 62 electrons on and around 1 C, 4 O and 3 Ga, in the same cell and at the same k-point. It keeps about 8 to 11 virtual natural orbitals for each occupied one, with an MP2 correction for more. The rest of the crystal stays in RPA+.", "known_error": "It missed 5 measured barriers in oxides by 0.46 eV on average (at worst 1.13 too low). A larger region or more virtual orbitals moved it by up to 0.03 eV in five simple closed-shell hops.", "barrier_eV": 1.47, "each_run_with_its_scf_and_rpa": ["65.9 minutes on 32 vCPUs, with 42 GiB", "67.8 minutes on 32 vCPUs, with 41 GiB"]}], "warnings_in_those_runs": {"correlation_precision": "With these settings, the correlated method runs partly below double precision."}, "structures": {"about": "r²SCAN's places in the smaller cell, in Å, of the atoms near the change, at the minimum and then at the saddle, where like atoms are paired by nearness. The saddle needn't lie beside the minimum, so the arrows needn't show a single hop, and an atom's periodic image may be nearer to the guest than the place that is shown. A star marks CCSD(T)'s region.", "unit_cell_ang": [[12.255, 0.0, 0.0], [0.0, 3.039, 0.0], [-1.386, 0.0, 5.64]], "supercell_ang": [[0.0, -9.117, 0.0], [7.513, -4.558, -5.64], [10.869, 0.0, 5.64]], "atoms": ["C* 0.00 0.00 0.00 → 0.12 0.26 -0.23", "O* 1.07 2.47 -1.27 → 0.76 1.89 -0.91", "O* 0.17 -0.38 1.19 → 0.40 -0.07 1.00", "O* -1.06 0.68 -0.30 → -1.17 0.53 -0.39", "O* 0.90 -0.28 -0.91 → 0.91 -0.46 -1.11", "Ga* 1.54 2.52 0.51 → 1.55 2.46 0.66", "Ga* 1.39 3.99 -2.42 → 1.44 4.08 -2.59", "Ga* 1.43 1.08 -2.58 → 1.42 0.99 -2.54", "Ga 2.50 -0.54 0.17 → 2.30 -0.55 0.36", "Ga -1.97 -0.74 1.37 → -1.90 -0.70 1.20", "O -1.45 -2.08 0.02 → -1.38 -2.12 0.00", "O 1.58 2.49 -3.87 → 1.59 2.48 -3.77", "O 3.25 0.91 -1.97 → 3.27 0.95 -2.01", "O -0.43 0.94 -3.18 → -0.45 0.92 -3.21", "O 2.61 1.09 0.90 → 2.71 1.09 0.92", "O 3.33 3.99 -2.13 → 3.28 3.95 -2.10", "O -0.47 3.98 -3.14 → -0.44 3.93 -3.10", "Ga -1.88 0.89 -2.09 → -1.92 0.86 -2.14", "O 0.16 2.42 1.80 → 0.14 2.48 1.90", "O 2.52 4.04 0.78 → 2.51 3.98 0.73", "O -1.32 3.93 -0.03 → -1.31 3.93 0.00", "O 1.05 5.55 -1.28 → 1.04 5.49 -1.31", "Ga 4.26 2.46 -1.71 → 4.31 2.46 -1.76", "O -1.87 0.90 2.47 → -1.85 0.88 2.43", "Ga -1.78 3.95 -1.82 → -1.77 3.93 -1.79", "Ga -1.72 2.54 1.23 → -1.73 2.56 1.28"]}, "run_times": ["r²SCAN single point, in the DFT code, 2 runs (91 atoms): 10 s each on 16 vCPUs (AMD EPYC).", "HSE06 single point, in the DFT code, 2 runs (91 atoms): 39 to 40 s each on 16 vCPUs (AMD EPYC).", "RPA+ single point on r²SCAN's orbitals, in the DFT code, 2 runs (91 atoms): 1,245 to 1,277 s each on 32 vCPUs (AMD EPYC).", "RPA+ single point on HSE06's orbitals, in the DFT code, 2 runs (91 atoms): 1,576 to 1,757 s each on 32 vCPUs (AMD EPYC).", "CCSD(T) within RPA+ single point on HSE06's orbitals, in the DFT code, 2 runs (91 atoms): 3,957 to 4,069 s each on 32 vCPUs (AMD EPYC)."]}